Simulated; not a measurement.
{"material": "amorphous SiO₂/largely crystalline HfO₂ with an oxide layer of 50% Ag and 50% Sn", "family": "dipole layers between amorphous silica and largely crystalline hafnia", "design": {"dopant": "Ag", "codopant": "Sn", "share": 50}, "added_cations_1e14_per_cm2": {"Ag": 3.63, "Sn": 3.63}, "method": "Learned potentials made this structure. NEP89 quenched the two films, and PET-MAD relaxed them, and then, with every mass set to 25 u, melted the middle of the stack at 5000 K, held it at 3200 K for 4.5 ps, cooled it to 1400 K in 9 ps and then to 100 K, and relaxed it. r²SCAN at 500 eV (PAW, Γ point, dipole correction) then relaxed it for up to 12 steps, towards 0.12 eV/Å. Atoms tagged 0 stayed where the potentials put them, and those tagged 2 moved as one body. The undoped stacks' and crystalline oxides' values were calculated beforehand in the DFT code, with the same PAW files. A threshold shift is the vacuum step of a blank, which is the same stack with a layer of HfO₂, less this stack's.", "check_against_measurements": "This method missed its check: for six elements, differences between mean shifts were 0.32 V off, where 0.25 was allowed and predicting no change gives 0.44. That supports a large change's direction, and not its size. The other quantities are unchecked. No measured shift was compared for Ag. No measured shift was compared for Sn.", "limits": "There is no silicon channel, gate metal or fixed charge, and the layer was put at the interface by hand. The potentials have no explicit long-range electrostatics. PET-MAD's energies favour large dipoles more than r²SCAN's do, so it probably exaggerates differences between layers. The slab's free faces can set its gap. The melt's height is fixed by an assumed volume for each oxide, which the added thickness mostly repeats.", "note": "This is one small glass. Its step scatters from glass to glass by 0.6 to 1.2 V, depending on the layer, so only the mean of many is a prediction. A state's shares are as the DFT code divides it among the atoms, and another division would give other shares.", "zero_of_the_shifts": "The blank only adds HfO₂ to HfO₂, which should shift nothing, yet its vacuum step lies 0.26 ± 0.05 V from that of the stack with no layer, for an unknown cause. So the zero of these shifts is unsure by about that much, and those from the blank were mostly more negative than the measured ones.", "threshold_shift_of_all_cells_V": {"mean": -0.548, "standard_error": 0.089, "cells": 108, "mean_from_the_stack_with_no_layer": -0.274}, "r2SCAN": {"vacuum_step_hafnia_less_silica_eV": -0.963, "slab_gap_eV": 1.99, "highest_filled_state_shares": {"O": 0.39, "Si": 0.01, "Hf": 0.01, "Sn": 0.0, "Ag": 0.58}, "lowest_empty_state_shares": {"O": 0.57, "Si": 0.02, "Hf": 0.04, "Sn": 0.32, "Ag": 0.06}, "threshold_shift_V": -0.332, "largest_force_left_eV_per_angstrom": 0.095, "dopants": {"Ag": {"effective_coordination_number": 3.22, "oxygen_bond_angstrom": 2.272, "share_of_its_oxygens_on_Si": 0.91, "share_of_its_oxygens_on_Hf": 0.27}, "Sn": {"effective_coordination_number": 4.75, "oxygen_bond_angstrom": 2.013, "share_of_its_oxygens_on_Si": 0.5, "share_of_its_oxygens_on_Hf": 0.38}}, "Si_O_Si_bridges": 40, "oxygens_on_one_Si": 16, "O_O_bonds": 0}, "structure_from_the_learned_potentials": {"cell_angstrom": [10.5, 10.5, 29.0], "elements": "O O Si O O O O Si O O O Si O O O Si O Si Si O O O O O O O Si O Si Si O O O Si O O Si O Si O Si O O O O Si O O Si O Si O O O O Si O O Si O O Si Si O O Si Si O Si Si O O O O Hf O O O O O O O O O Hf Hf O Hf Hf O O Hf O Hf O O O Hf O Hf Hf O O O O O O Hf Hf O O O Hf Hf O O Hf O Hf O O Hf O O O Hf O O O O Hf Hf O Hf O O O Hf O O O O Hf Hf Sn O Ag Sn O Ag Ag O O O O Sn Ag O O O Sn O", "tags": "100010011000011001001011001001101010111110011001111100111000010011110011221211122212221211122112112121212221221112121211222212211112221121112121111111111111111111", "positions_angstrom": [[6.332, 9.12, 9.986], [10.329, 9.98, 5.516], [3.38, 1.358, 6.219], [6.757, 5.049, 8.413], [0.726, 9.363, 10.01], [6.169, 8.656, 5.716], [4.841, 9.188, 7.898], [3.63, 9.173, 11.707], [8.233, 3.282, 12.884], [3.032, 5.545, 5.291], [8.821, 7.913, 5.592], [7.364, 7.682, 6.259], [7.902, 3.769, 6.444], [7.905, 7.362, 10.483], [3.663, 1.98, 10.636], [0.332, 0.782, 6.334], [10.494, 8.426, 7.624], [4.352, 2.058, 9.161], [10.331, 9.633, 8.713], [9.469, 2.91, 8.44], [10.471, 2.469, 13.595], [4.723, 3.605, 9.04], [5.308, 5.899, 10.459], [5.527, 0.937, 9.232], [10.488, 4.592, 6.736], [1.016, 7.548, 5.325], [10.167, 3.56, 9.766], [3.54, 8.05, 5.953], [9.413, 3.357, 6.879], [7.352, 7.813, 15.027], [9.152, 4.454, 10.683], [0.295, 0.471, 7.938], [0.275, 2.485, 10.809], [10.304, 8.426, 5.994], [6.528, 7.891, 13.63], [1.853, 0.997, 5.898], [0.628, 9.304, 11.633], [10.084, 8.286, 12.249], [3.696, 1.615, 12.2], [8.055, 1.474, 14.533], [0.602, 1.825, 12.257], [9.912, 2.078, 6.012], [6.963, 6.157, 5.956], [6.704, 3.659, 10.702], [0.822, 4.594, 9.221], [3.625, 4.202, 6.057], [1.872, 6.428, 7.456], [2.112, 8.874, 12.119], [7.679, 8.455, 9.336], [3.753, 9.597, 10.146], [5.84, 4.612, 9.682], [0.255, 0.279, 12.182], [3.558, 1.579, 7.826], [3.666, 2.724, 5.367], [4.58, 2.306, 13.381], [5.093, 9.876, 9.3], [4.071, 0.054, 12.481], [4.324, 0.111, 5.752], [2.386, 6.914, 5.972], [5.187, 4.408, 6.424], [7.48, 7.823, 7.859], [2.237, 6.124, 16.165], [4.714, 9.126, 6.297], [2.556, 3.998, 7.28], [0.108, 4.506, 17.762], [8.964, 2.733, 14.213], [7.827, 4.25, 11.704], [2.174, 2.044, 12.635], [6.7, 4.818, 6.801], [1.29, 4.928, 7.692], [9.224, 3.67, 15.539], [8.782, 9.641, 9.2], [6.449, 5.657, 23.645], [1.199, 8.411, 21.884], [3.23, 3.155, 18.006], [1.191, 5.683, 21.693], [3.067, 5.669, 14.882], [2.764, 10.436, 15.006], [4.955, 4.388, 18.026], [4.703, 8.413, 21.873], [4.702, 0.438, 21.688], [6.45, 0.407, 23.64], [2.977, 1.821, 19.609], [2.947, 5.658, 23.639], [9.952, 9.531, 22.182], [8.197, 1.694, 23.277], [2.981, 4.566, 19.925], [8.198, 6.943, 23.275], [1.106, 0.707, 19.581], [4.533, 9.72, 18.069], [10.069, 1.054, 16.25], [4.699, 1.696, 23.271], [4.698, 3.161, 21.882], [4.662, 0.576, 19.561], [6.517, 4.389, 20.051], [9.949, 8.096, 23.709], [7.424, 5.602, 12.419], [8.207, 0.358, 19.522], [6.447, 8.098, 23.696], [4.855, 5.666, 19.581], [4.699, 6.948, 23.266], [9.975, 9.894, 20.054], [6.447, 2.848, 23.706], [9.94, 4.717, 20.143], [1.195, 3.159, 21.882], [9.946, 5.654, 23.645], [8.205, 8.408, 21.884], [9.337, 5.63, 16.522], [9.944, 4.278, 22.175], [9.946, 2.846, 23.702], [6.4, 9.652, 20.021], [1.28, 2.211, 17.842], [8.227, 5.642, 19.52], [2.946, 4.279, 22.175], [9.763, 1.787, 19.342], [2.952, 8.097, 23.696], [2.72, 8.518, 18.328], [9.952, 0.405, 23.654], [9.735, 2.728, 17.525], [1.408, 7.282, 19.134], [2.946, 2.847, 23.702], [2.952, 9.53, 22.171], [8.204, 0.432, 21.697], [4.7, 5.683, 21.689], [9.043, 6.752, 18.131], [1.197, 1.694, 23.274], [2.953, 0.406, 23.638], [7.853, 1.738, 17.522], [4.298, 7.316, 18.746], [6.53, 1.662, 19.847], [6.488, 3.031, 18.421], [6.449, 4.279, 22.176], [8.195, 3.154, 21.882], [1.196, 6.945, 23.273], [7.769, 9.72, 17.86], [3.067, 2.334, 16.049], [8.196, 5.682, 21.693], [1.178, 5.407, 19.319], [6.601, 6.868, 19.428], [2.862, 9.79, 20.067], [1.194, 0.436, 21.693], [8.073, 4.291, 17.927], [6.456, 9.53, 22.171], [6.134, 8.454, 18.204], [1.529, 0.827, 16.253], [4.517, 7.918, 12.086], [4.276, 7.647, 14.576], [4.394, 1.124, 15.023], [8.411, 9.049, 15.144], [2.443, 3.932, 13.92], [9.971, 6.402, 11.325], [4.862, 1.904, 17.917], [2.666, 7.658, 16.518], [1.487, 10.118, 17.856], [5.896, 0.198, 15.711], [6.319, 7.097, 11.771], [0.17, 7.366, 14.052], [8.196, 6.44, 15.153], [6.312, 7.844, 16.312], [0.621, 6.222, 15.803], [7.907, 0.228, 16.033], [2.452, 5.12, 17.47]]}, "structure_after_r2SCAN": {"cell_angstrom": [10.5, 10.5, 29.0], "elements": "O O Si O O O O Si O O O Si O O O Si O Si Si O O O O O O O Si O Si Si O O O Si O O Si O Si O Si O O O O Si O O Si O Si O O O O Si O O Si O O Si Si O O Si Si O Si Si O O O O Hf O O O O O O O O O Hf Hf O Hf Hf O O Hf O Hf O O O Hf O Hf Hf O O O O O O Hf Hf O O O Hf Hf O O Hf O Hf O O Hf O O O Hf O O O O Hf Hf O Hf O O O Hf O O O O Hf Hf Sn O Ag Sn O Ag Ag O O O O Sn Ag O O O Sn O", "tags": "100010011000011001001011001001101010111110011001111100111000010011110011221211122212221211122112112121212221221112121211222212211112221121112121111111111111111111", "positions_angstrom": [[6.36, 9.113, 9.98], [10.329, 9.98, 5.516], [3.38, 1.358, 6.219], [6.757, 5.049, 8.413], [0.74, 9.325, 9.988], [6.169, 8.656, 5.716], [4.841, 9.188, 7.898], [3.669, 9.077, 11.68], [8.036, 3.14, 12.954], [3.032, 5.545, 5.291], [8.821, 7.913, 5.592], [7.364, 7.682, 6.259], [7.902, 3.769, 6.444], [7.944, 7.337, 10.46], [3.735, 1.921, 10.634], [0.332, 0.782, 6.334], [10.494, 8.426, 7.624], [4.382, 2.046, 9.146], [10.331, 9.633, 8.713], [9.469, 2.91, 8.44], [10.463, 2.524, 13.329], [4.723, 3.605, 9.04], [5.339, 5.841, 10.492], [5.564, 0.928, 9.188], [10.488, 4.592, 6.736], [1.016, 7.548, 5.325], [10.234, 3.491, 9.757], [3.54, 8.05, 5.953], [9.413, 3.357, 6.879], [7.526, 7.559, 14.963], [9.241, 4.25, 10.804], [0.295, 0.471, 7.938], [0.475, 2.358, 10.648], [10.304, 8.426, 5.994], [6.666, 7.753, 13.604], [1.853, 0.997, 5.898], [0.688, 9.221, 11.61], [10.102, 8.264, 12.245], [3.786, 1.537, 12.19], [8.328, 1.141, 14.362], [0.732, 1.776, 12.146], [9.912, 2.078, 6.012], [6.963, 6.157, 5.956], [6.738, 3.583, 10.653], [0.821, 4.596, 9.218], [3.625, 4.202, 6.057], [1.872, 6.428, 7.456], [2.158, 8.698, 12.041], [7.702, 8.448, 9.333], [3.792, 9.566, 10.139], [5.866, 4.574, 9.682], [0.443, 0.218, 12.171], [3.558, 1.579, 7.826], [3.666, 2.724, 5.367], [4.738, 2.156, 13.352], [5.125, 9.868, 9.295], [4.056, -0.04, 12.475], [4.324, 0.111, 5.752], [2.386, 6.914, 5.972], [5.187, 4.408, 6.424], [7.48, 7.823, 7.859], [2.439, 5.922, 16.029], [4.714, 9.126, 6.297], [2.556, 3.998, 7.28], [0.324, 4.232, 17.598], [9.013, 2.547, 14.096], [7.839, 4.109, 11.716], [2.277, 2.017, 12.633], [6.7, 4.818, 6.801], [1.29, 4.928, 7.692], [9.31, 3.408, 15.46], [8.786, 9.649, 9.196], [6.647, 5.384, 23.53], [1.397, 8.138, 21.769], [3.419, 2.912, 17.901], [1.388, 5.41, 21.578], [3.332, 5.566, 14.759], [3.017, 10.135, 15.003], [5.154, 4.13, 17.915], [4.901, 8.14, 21.758], [4.899, 0.164, 21.572], [6.647, 0.134, 23.525], [3.179, 1.567, 19.504], [3.144, 5.385, 23.524], [10.15, 9.258, 22.067], [8.395, 1.42, 23.162], [3.166, 4.298, 19.785], [8.396, 6.669, 23.16], [1.294, 0.462, 19.48], [4.731, 9.473, 17.963], [10.288, 0.81, 16.12], [4.897, 1.422, 23.156], [4.896, 2.888, 21.767], [4.855, 0.326, 19.448], [6.709, 4.116, 19.937], [10.147, 7.822, 23.594], [7.502, 5.516, 12.348], [8.41, 0.081, 19.414], [6.645, 7.825, 23.581], [5.054, 5.403, 19.464], [4.896, 6.674, 23.151], [10.172, 9.626, 19.939], [6.644, 2.575, 23.591], [10.146, 4.434, 20.013], [1.393, 2.885, 21.766], [10.144, 5.38, 23.53], [8.403, 8.134, 21.769], [9.54, 5.371, 16.392], [10.142, 4.004, 22.06], [10.143, 2.573, 23.587], [6.601, 9.381, 19.915], [1.474, 1.947, 17.761], [8.432, 5.369, 19.406], [3.143, 4.006, 22.06], [9.936, 1.514, 19.216], [3.15, 7.824, 23.581], [2.908, 8.26, 18.256], [10.15, 0.132, 23.538], [9.93, 2.467, 17.4], [1.605, 7.023, 19.057], [3.144, 2.574, 23.586], [3.15, 9.257, 22.056], [8.402, 0.159, 21.582], [4.898, 5.409, 21.574], [9.28, 6.466, 18.021], [1.395, 1.421, 23.158], [3.151, 0.133, 23.523], [8.036, 1.489, 17.361], [4.492, 7.063, 18.65], [6.733, 1.396, 19.713], [6.684, 2.773, 18.298], [6.647, 4.006, 22.061], [8.393, 2.881, 21.767], [1.394, 6.671, 23.158], [7.956, 9.47, 17.749], [3.243, 2.083, 15.941], [8.394, 5.409, 21.578], [1.368, 5.15, 19.178], [6.796, 6.584, 19.296], [3.06, 9.534, 19.961], [1.392, 0.162, 21.578], [8.28, 4.027, 17.831], [6.653, 9.257, 22.056], [6.319, 8.199, 18.125], [1.739, 0.568, 16.173], [4.614, 7.881, 12.085], [4.396, 7.809, 14.629], [4.585, 0.896, 14.944], [8.624, 8.762, 15.096], [2.695, 3.911, 13.733], [9.939, 6.294, 11.467], [5.044, 1.652, 17.792], [2.807, 7.462, 16.429], [1.679, 9.865, 17.773], [6.107, -0.059, 15.541], [6.389, 7.026, 11.757], [0.236, 7.324, 14.058], [8.365, 6.178, 15.034], [6.499, 7.575, 16.247], [0.816, 5.983, 15.655], [8.11, -0.027, 15.913], [2.657, 4.9, 17.327]]}, "run_times": ["melt and quench of 2 cells with the learned potential PET-MAD, 64 runs (162 atoms): 2,588 to 4,811 s each on 4 vCPUs (AMD EPYC, Intel Xeon).", "r²SCAN relaxation, 127 runs (162 atoms): 123 to 1,212 s each on 16 vCPUs (AMD EPYC, Intel Xeon).", "HSE06 single point, 3 runs (162 atoms): 427 to 565 s each on 16 vCPUs (AMD EPYC)."]}